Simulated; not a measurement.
{"formula": "Ba3Si2B6O16", "space_group": "P-1", "property": "point defect", "of": {"defect": "O vacancy", "site": ["O", "2i", 0.3655, 0.9451, 0.2048]}, "method": {"name": "DD-RSH-CAM supercell at one k-point, with the atoms held where r²SCAN left them after a search in PBEsol, and corrected for its size", "program": "VASP 6.6.1, with our DFT code for the band gap and the permittivities, and pydefect 0.10.1 for the correction", "known_error": "Seven anion vacancies' levels were 0.2 eV from measured ones on average."}, "notes": ["In our tests on nine oxides of Zn, Cd or main-group metals, DD-RSH-CAM's gap was always wider than the measured one, by 0.7 eV on average. So this gap may be too wide, and levels may lie nearer one edge or both than is given.", "The remaining notes are on the crystal's structure and ground state.", "The gap in r²SCAN is typically 20 to 30% too narrow, by our tests."], "caution": "Some of these results are doubtful; see the notes after them.", "values": {"host_band_gap_eV": 9.62, "stable_charges": [2, 0], "further_charges_may_be_stable": true, "transition_levels": [{"charges": "+2/0", "above_valence_band_eV": 5.21, "below_conduction_band_eV": 4.41}]}, "structure": {"cell": {"a": 5.032, "b": 7.572, "c": 8.547, "alpha": 77.17, "beta": 77.73, "gamma": 87.36}, "sites": [["Ba", "1a", 0, 0, 0], ["Ba", "2i", 0.1211, 0.5798, 0.7341], ["Si", "2i", 0.2589, 0.1738, 0.5595], ["B", "2i", 0.3167, 0.7597, 0.296], ["B", "2i", 0.469, 0.3047, 0.9755], ["B", "2i", 0.4787, 0.0916, 0.253], ["O", "2i", 0.0287, 0.7267, 0.3888], ["O", "2i", 0.2003, 0.3242, 0.9943], ["O", "2i", 0.2786, 0.972, 0.6724], ["O", "2i", 0.2847, 0.1783, 0.3665], ["O", "2i", 0.3551, 0.6391, 0.1784], ["O", "2i", 0.3655, 0.9451, 0.2048], ["O", "2i", 0.4041, 0.7715, 0.8954], ["O", "2i", 0.4987, 0.7057, 0.4147]], "relaxed_in": "r²SCAN", "starting_structure": "a measured one from the Crystallography Open Database"}, "ground_state": {"method": "r²SCAN", "program": "our DFT code", "energy_above_hull_meV_per_atom": 0, "magnetic_order": "none"}, "notes_on_the_results": {"notes": ["Charges from +2 to 0 were calculated, in a supercell of 108 atoms whose images lie 10.6 Å apart. There, at one mean-value k-point, away from Γ, VASP relaxed nine defect structures with PBEsol, and then, with r²SCAN, the best at each charge that the defect held. A relaxation stops, often at its first step in the second functional, once it is predicted to gain under 4 meV more in the first or 8 meV in the second, and that gain is counted. One that runs out of steps may have up to 50 meV left. The size correction (after Kumagai and Oba) uses a static permittivity of 7.6 to 8.7 by axis. Of three sites it is on the one that is lowest at a charge of +2, by 0.59 and 1.93 eV in PBEsol. Its other charges were started only there, and on another site its levels may differ. Of the eight sites that O has, only three were calculated.", "VASP then ran DD-RSH-CAM on three of the defect's structures and on the perfect cell, with the atoms held. Those are the states that were stable in r²SCAN or might become so, and the hybrid hasn't tested any other charge. The valence-band top is the perfect cell's highest level, moved by r²SCAN's step from its k-point to the true top, and the gap of 9.6 eV is DD-RSH-CAM's by our DFT code. DD-RSH-CAM's share of exact exchange falls from 100% at short range to 34% at long range, which is the inverse of the crystal's electronic permittivity, and is half way between at 0.3 Å.", "As the Fermi level rises through the gap, the defect's charge goes from +2 to 0. (+2/0) lies 5.21 eV above the valence-band top and 4.41 eV below the conduction-band bottom. It takes more than one electron at once (negative U), and there the charge +1 lies 0.46 eV higher. No negative state was found to be stable in the gap.", "Counting from the valence-band top, the study from r²SCAN's energies, in HSE06's gap of 7.4 eV, has (+2/0) at 3.48 eV. That puts (+2/0) 3.89 eV below HSE06's conduction-band bottom.", "At a charge of +2, its 2 nearest B (at first 1.45 Å away) move about 0.4 Å outwards. At a charge of 0, its 2 nearest B (at first 1.45 Å away) move about 0.25 Å inwards.", "No run was made at a negative charge, since the search stops where PBEsol shows no level of the defect's own for more electrons, so such a state isn't ruled out."]}, "run_times": {"this_property": ["Our DFT code, r²SCAN DFPT permittivity and Born charges with their ground state (27 atoms, 36 k-points, further k-points of its own for the field's response): 19 s on 16 vCPUs (AMD EPYC).", "Our DFT code, RPA@r²SCAN dielectric matrix at one q-point with its ground state (27 atoms, 2 k-points, 1,294 empty bands, 150 eV screening cutoff): 26 s on 16 vCPUs (Intel Xeon).", "Our DFT code, DD-RSH-CAM single point (27 atoms, 24 k-points): 2.8 min on 16 vCPUs (Intel Xeon).", "Our DFT code, DD-RSH-CAM's screened stand-in single point with band energies (27 atoms, 24 k-points, bands at 3 k-points): 4.5 min on 16 vCPUs (Intel Xeon).", "Our DFT code, r²SCAN single point (27 atoms, 36 k-points): 5 s on 16 vCPUs (AMD EPYC).", "Our DFT code, HSE06 single point with band energies (27 atoms, 24 k-points, bands at 3 k-points): 3.8 min on 16 vCPUs (Intel Xeon).", "Our DFT code, r²SCAN single point with band energies (27 atoms, 72 k-points, bands at 4 k-points): 12 s on 16 vCPUs (Intel Xeon).", "Our DFT code, r²SCAN DFPT Γ-point phonons, permittivity and Born charges with their ground state (27 atoms, 36 k-points, further k-points of its own for the field's response): 5 s on one H100 GPU.", "pydefect, finite-size charge corrections, 10 runs: 2 to 3 s each on 4 vCPUs, summing to 26 s.", "Its runs, timed or not, include those on the perfect crystal, and the semilocal search for the defect's structures."]}}